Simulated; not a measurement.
{"formula": "Mn3N2", "space_group": "I4/mmm", "property": "dilute substitutional solute", "of": {"solute": "Al"}, "method": {"name": "r²SCAN supercell, relaxed in a fixed cell and corrected for its strain", "program": "dft", "known_error": "In pure non-magnetic metals, plain r²SCAN missed 22 measured heats of solution by 0.13 eV on average and up to 0.5, 32 changes of volume by 0.6 Å³ and up to 3.8, with transition metals' the worst, and 18 bindings with a vacancy by 0.07 eV and up to 0.2, and all three heats at saturation were 0.3 to 0.7 eV too high; no compound was checked; no magnet was checked in this functional."}, "notes": ["One atom of Al took the place of one of Mn or N in an antiferromagnetic supercell of 100 atoms that repeats every 9.4 Å, and the atoms were relaxed in the fixed cell. Each of three unlike sites was calculated.", "An element's sites are numbered in the order in which the structure lists them.", "The remaining notes are on the crystal's structure and ground state.", "r²SCAN can give a metal moments that are too large, or that the real one lacks, and can choose the wrong order.", "r²SCAN's large moments on Mn made several metals' volumes over 5% too large in our tests."], "structure": {"cell": {"a": 2.962, "c": 12.055}, "sites": [["Mn", "2a", 0, 0, 0], ["Mn", "4e", 0, 0, 0.3335], ["N", "4e", 0, 0, 0.1603]], "relaxed_in": "r²SCAN", "starting_structure": "a calculated one from the Materials Project"}, "values": {"replaces": "Mn", "site": ["Mn", "4e", 0, 0, 0.3335], "heat_of_solution_from_its_element_eV": -0.88, "chemical_potential_of_the_replaced_atom_for_that_heat_from_its_element_eV": -0.29, "heat_of_solution_at_saturation_eV": 1.23, "change_of_volume_Å3_per_solute_atom": -1.4}, "ground_state": {"method": "r²SCAN", "program": "dft", "energy_above_hull_meV_per_atom": 0, "magnetic_order": "antiferromagnetic"}, "notes_on_the_results": {"notes": ["Its heat of solution on Mn2 is −0.88 eV, counted from fcc Al (space group Fm-3m), so dissolving it gives off heat. That is for the growth of the host that favours the solute most, with a chemical potential, counted from the element at 0 K, of −0.29 eV for Mn, in equilibrium with N₂ gas at 1000 K and 1 bar. The heat would be 0.23 eV on Mn1 and 3.76 eV on N, in the growth that favours each. So those differences needn't be site preferences. The Al prefers the site of Mn2 to that of N by 5.02 eV where the host is grown poorest in Mn, and the site of Mn2 to that of N by 4.38 eV where it is poorest in N. At saturation the heat on Mn2 is 1.23 eV, with chemical potentials, counted from the elements at 0 K, of −1.85 eV for Al and −0.03 eV for Mn, in equilibrium with solid AlN from the Materials Project and solid Mn₄N from the Materials Project. The higher the heat at saturation, the less dissolves.", "With the Al on Mn2, relaxing moves the nearest atoms: 5 N by 0.07 Å inwards on average. The Al ends 0.06 Å off the site, and as nearest neighbours has 5 N at 1.97 to 2.03 Å. By the cell's stress and the host's bulk modulus, each atom of Al would shrink the crystal by 1.4 Å³, or 13% of a mean atom's volume. The Al itself has next to no moment. The cell has a net moment of 3.90 μB.", "On Mn1 the Al would change the volume by +0.3 Å³, and has 2 N at 1.90 Å. On N it would change the volume by +5.9 Å³, ends 2.07 Å off the site, and has 1 N at 1.98 Å and 1 Mn at 2.27 Å.", "No site between the atoms was calculated. Each cell was relaxed again after the Al had been pushed 0.3 Å off its place, so that no symmetry could hold it. That gained no more than 0.02 eV. A lower form may still have been missed. Zero-point motion and the entropy of vibrations are left out."]}, "run_times": {"this_property": ["Choice of a supercell: 2 s on 16 vCPUs (AMD EPYC).", "r²SCAN single point (10 atoms, 1,440 k-points, spin-polarised): 95 s on 16 vCPUs (AMD EPYC).", "r²SCAN single point, 2 runs (10 atoms, 1,440 k-points, spin-polarised): 5 s each on one H100 GPU.", "r²SCAN single point (100 atoms, 144 k-points, spin-polarised): 7.0 min on 16 vCPUs (AMD EPYC).", "r²SCAN single point, 2 runs (100 atoms, 144 k-points, spin-polarised): 5.4 to 6.6 min each on 32 vCPUs (AMD EPYC).", "r²SCAN relaxation in a fixed cell, 9 runs (100 atoms, 18 k-points, spin-polarised): from 98 s (4 steps) to 17 min (21 steps) on 16 vCPUs (AMD EPYC), summing to 46 min.", "Together these used 21 vCPU-hours and 10 s of an H100.", "Its runs, timed or not, include those on the perfect crystal, but not any shared ones behind its elements' energies and its competing phases."]}}